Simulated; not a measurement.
{"formula": "In3O3N", "space_group": "R-3m", "property": "lattice thermal conductivity", "of": {"temperature_K": 600}, "method": {"name": "the phonons' Boltzmann equation with three-phonon, four-phonon and isotope scattering, and wave-like tunnelling between branches, on forces from r²SCAN", "program": "The DFT code, phono3py 4.13 and FourPhonon 1.3, with our own scripts for the force constants", "known_error": "In our test of r²SCAN near 300 K on 44 crystals that are bonded in three dimensions, it lay typically 13% above single crystals' measured values and 50% above polycrystals', and one in ten was off by a factor of 2."}, "notes": ["The crystal is taken as perfectly ordered, and any mixing of its elements on one kind of site, as in a solid solution, would usually lower the conductivity, and greatly if their masses differ widely.", "The conductivity is a mean over directions, for the perfect lattice as it is at 0 K, whether or not that survives to this temperature.", "The force constants were fitted to the forces in 86 randomly displaced supercells, with Born charges found by perturbation theory with r²SCAN.", "The strongest bonds set the cubic forces' share, which says little of a loosely held atom.", "The carriers' medians are weighted by the heat that each mode carries, and that of the free path needn't be the product of the other two. These medians follow whichever modes still carry the heat, so more scattering can raise them.", "Branches are counted from the lowest at each wavevector.", "The phonons' mesh has 729 wavevectors, and a listed mode's share of the heat is that of all its equivalent wavevectors together. The modes nearest Γ also stand for the longer waves that the mesh misses, so their shares, and those of the lowest frequencies, depend on the mesh.", "Tunnelling between branches is in the conductivity, and is left out of the shares of the heat and of the medians.", "An element's sites are numbered in the order in which the structure lists them.", "Wavevectors q are in the reciprocal axes of the conventional cell.", "The remaining notes are on the crystal's structure and ground state.", "The gap of an oxide of Zn, Cd, In or tetravalent Sn in r²SCAN is often half the real one."], "caution": "The crystal's structure or ground state is in some doubt; see the notes after the results.", "values": {"conductivity_W_per_m_K": 8.7, "conductivity_by_axis_W_per_m_K": {"a": 8.4, "b": 8.4, "c": 9.4}, "isotopically_pure_conductivity_W_per_m_K": 8.7, "conductivity_in_100_nm_grains_W_per_m_K": 4.7, "conductivity_by_axis_within_one_100_nm_grain_W_per_m_K": {"a": 4.5, "b": 4.5, "c": 5.0}, "frequency_below_which_heat_is_carried_in_100_nm_grains_cm-1": {"50%": 70, "90%": 172}, "percent_of_heat_by_the_lowest_three_branches_in_100_nm_grains": 68, "lattice_thermal_diffusivity_mm2_per_s": 3.1, "isochoric_heat_capacity_MJ_per_m3_K": 2.84, "heat_carriers": {"median_free_path_nm": 92, "median_speed_km_per_s": 2.9, "median_lifetime_ps": 28, "percent_of_heat_capacity_that_carries_half_the_heat": 0.49}, "frequency_below_which_heat_is_carried_cm-1": {"50%": 54, "90%": 127}, "percent_of_heat_by_frequency_cm-1": {"0 to 20": 11, "20 to 40": 25, "40 to 60": 27, "60 to 80": 14, "80 to 100": 8, "100 to 120": 3, "120 to 140": 2, "140 to 160": 2, "160 to 180": 2, "over 180": 5}, "percent_of_heat_by_branch": {"1": 25, "2": 35, "3": 22, "4": 3, "5": 2, "6": 2, "7 to 42": 11}, "modes_that_carry_the_most_heat": [{"branch": 3, "at": "q = (1/9, 0, 0)", "equivalent_wavevectors": 6, "frequency_cm-1": 40, "speed_km_per_s": 5.9, "lifetime_ps": 65, "percent_of_heat": 8.5}, {"branch": 2, "at": "q = (1/9, 0, 0)", "equivalent_wavevectors": 6, "frequency_cm-1": 20, "speed_km_per_s": 3.0, "lifetime_ps": 120, "percent_of_heat": 3.9}, {"branch": 1, "at": "q = (1/9, 0, 0)", "equivalent_wavevectors": 6, "frequency_cm-1": 18, "speed_km_per_s": 2.8, "lifetime_ps": 130, "percent_of_heat": 3.8}, {"branch": 2, "at": "q = (1/9, 0, 1/3)", "equivalent_wavevectors": 6, "frequency_cm-1": 31, "speed_km_per_s": 3.3, "lifetime_ps": 93, "percent_of_heat": 3.4}, {"branch": 3, "at": "q = (1/9, 0, 1/3)", "equivalent_wavevectors": 6, "frequency_cm-1": 57, "speed_km_per_s": 5.7, "lifetime_ps": 29, "percent_of_heat": 3.2}, {"branch": 2, "at": "q = (0, 1/9, 1/3)", "equivalent_wavevectors": 6, "frequency_cm-1": 31, "speed_km_per_s": 3.1, "lifetime_ps": 85, "percent_of_heat": 2.8}, {"branch": 3, "at": "q = (0, 1/9, 1/3)", "equivalent_wavevectors": 6, "frequency_cm-1": 54, "speed_km_per_s": 5.5, "lifetime_ps": 27, "percent_of_heat": 2.8}, {"branch": 3, "at": "q = (0, 0, 1/3)", "equivalent_wavevectors": 2, "frequency_cm-1": 43, "speed_km_per_s": 6.1, "lifetime_ps": 51, "percent_of_heat": 2.7}], "heat_capacity_weighted_anharmonic_linewidth_percent_of_frequency": 3.3, "cubic_forces_at_classical_thermal_displacements_percent_of_harmonic": 25, "four_phonon_percent_of_heat_carrying_phonons_scattering": 11, "tunnelling_percent_of_conductivity": 5}, "structure": {"cell": {"a": 6.438, "c": 16.04}, "sites": [["In", "3a", 0, 0, 0], ["In", "6c", 0, 0, 0.3642], ["In", "9d", 0.5, 0, 0.5], ["O", "18h", 0.1578, 0.8422, 0.0815], ["N", "6c", 0, 0, 0.2333]], "relaxed_in": "r²SCAN", "starting_structure": "a calculated one from the Materials Project"}, "ground_state": {"method": "r²SCAN", "program": "dft", "energy_above_hull_meV_per_atom": 42, "magnetic_order": "none"}, "notes_on_the_results": {"notes": ["The conductivity would be 12% higher without four-phonon scattering, and unchanged in the relaxation-time approximation.", "Our own correction for the longest sound waves, which phono3py's mesh samples poorly, gives 15% of the conductivity.", "The grains' walls are taken to scatter every phonon. The conductivity in grains includes 0.41 W/(m K) of tunnelling, which was calculated again with the walls' scattering added to the modes' widths. The values by axis within one grain include tunnelling.", "Tunnelling isn't calculated again for the mean values without four-phonon scattering and with one isotope of each element, but is held at 0.42 W/(m K).", "By the fitted force constants, the lowest optical mode at Γ is 75 cm⁻¹, moving the atoms mostly perpendicular to c, with 97% of its kinetic energy on In (97% on In3); and the lowest mode of the waves that double the cell, at q = (1/2, 0, 1/2), is 65 cm⁻¹, moving the atoms mostly perpendicular to c, with 88% of its kinetic energy on In (59% on In3 and 16% on In2). A mode can be low because its atoms are heavy, so these shares needn't show which atom is held most loosely.", "A separate calculation of its harmonic spectrum, by frozen waves, found no imaginary mode at its own wavevectors.", "The remaining notes are on the crystal's structure and ground state.", "Learned potentials relaxed some other structures of this formula and put them higher, and DFT didn't calculate them, so one may still be lower."]}, "run_times": {"this_property": ["Drawing of randomly displaced supercells: 2 s on 4 vCPUs (AMD EPYC).", "r²SCAN single point, 88 runs: from 5 s (42 atoms, 12 k-points) to 23 s (70 atoms, 2×2×2 k-mesh) on 16 vCPUs, summing to 16 min.", "r²SCAN single point, 2 runs (42 atoms, 9 k-points): 22 to 24 s each on 4 vCPUs (Intel Xeon).", "r²SCAN DFPT permittivity and Born charges with their ground state (14 atoms, 6×6×6 k-mesh, further k-points of its own for the field's response): 40 s on 16 vCPUs (AMD EPYC).", "phono3py and FourPhonon, phonon Boltzmann transport with three-phonon scattering and randomly sampled four-phonon processes, after a fit of force constants to given forces (14 atoms, 729 three-phonon q-points): 5.8 min on 16 vCPUs (AMD EPYC).", "Together these used 6.2 vCPU-hours."]}}